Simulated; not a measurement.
{"formula": "La3Si2", "space_group": "Immm", "property": "relaxed structure and formation energy", "method": {"name": "r²SCAN", "program": "dft", "known_error": "On alloys and other crystals with few anions or none in our tests, it missed measured formation enthalpies by 0.05 eV per atom and volumes by 1.5% on average. Its competing phases and elements may have used any of our builds. Put on one zero, their energies agreed within 0.13 meV per atom in nine of ten, but about one magnetic run in fifty ended in another state."}, "notes": ["A learned potential took the relaxation's first steps, and DFT finished it. No distortion of lower symmetry was looked for, except any that an order of spins or orbitals brings, so the crystal may be unstable against one.", "The hull is built from a list of measured and predicted phases of these elements, in the same method. Most of those were relaxed by a learned potential and then loosely by DFT, which in a few left the potential's cell as it was.", "The states at the Fermi level are averaged over about 0.1 eV.", "A label such as La1 counts that element's sites, in the structure's order.", "The formation energy is relative to double hcp La and diamond Si."], "caution": "Some of these results are doubtful; see the notes after them.", "values": {"formation_energy_eV_per_atom": -0.662, "energy_above_hull_meV_per_atom": 54, "cohesive_energy_eV_per_atom": 4.89, "band_gap_eV": 0.0, "states_at_fermi_level_per_eV_per_atom": 0.72, "unenhanced_sommerfeld_coefficient_mJ_per_K2_per_mol_of_atoms": 1.7, "density_g_per_cm3": 5.6, "volume_Å3_per_atom": 28.02, "magnetic_order": "ferromagnetic", "kind_of_order_is_decided_in_this_method": false, "net_moment_μB_per_formula_unit": 0.99, "dimensions_of_bonding": 3, "is_polar": false, "nearest_neighbours_Å": {"Si–Si": 2.47, "La–Si": 3.11}, "neighbours": {"La1": "4 Si at 3.11 Å and 8 La (4 at 3.54 and 4 at 3.83 Å)", "La2": "6 Si (4 at 3.21 and 2 at 3.42 Å) and 5 La (2 at 3.54, 1 at 3.76 and 2 at 3.83 Å)", "Si": "1 Si at 2.47 Å and 8 La (2 at 3.11, 4 at 3.21 and 2 at 3.42 Å)"}, "lowest_mixture_of_other_formulas": [{"formula": "La5Si3", "space_group": "I4/mcm", "share_of_atoms": 0.533, "formation_energy_eV_per_atom": -0.676, "structure_is_from": "the Materials Project"}, {"formula": "La4Si3", "space_group": "I-43d", "share_of_atoms": 0.467, "formation_energy_eV_per_atom": -0.762, "structure_is_by_analogy": true}], "energy_above_that_mixture_meV_per_atom": 54}, "measured": ["Measured on La3Si2 (P4/mbm): density 5.633 g/cm³ (X-ray)."], "structure": {"cell": {"a": 4.588, "b": 6.669, "c": 9.16}, "sites": [["La", "2a", 0, 0, 0], ["La", "4j", 0.5, 0, 0.2947], ["Si", "4h", 0, 0.1849, 0.5]], "relaxed_in": "r²SCAN", "before_relaxation": {"source": "a calculated one from the Alexandria database", "space_group": "Immm", "cell": {"a": 4.581, "b": 6.624, "c": 9.152}, "sites": [["La", "2a", 0, 0, 0], ["La", "4j", 0.5, 0, 0.2961], ["Si", "4h", 0, 0.1865, 0.5]]}}, "notes_on_the_results": {"notes": ["Another structure of this formula, one from the Materials Project in space group P4/mbm, lies 42 meV per atom below the crystal. That structure has a formation energy of −0.704 eV per atom and 28.4 Å³ per atom, and is listed with 10 atoms in its primitive cell. On its own mesh of k-points, that structure's gap is zero in r²SCAN. The Materials Project or the COD lists a sample in that space group.", "The magnetic order is undecided, since the lowest states are too close to rank with confidence. DFT often gives a metal weak moments that the real one lacks, so this one's may not be real."]}, "run_times": {"relaxation_and_ground_state": ["The learned potential PET-MAD, first guess at the structure, which DFT may not use (5 atoms): 15 s on 4 vCPUs (Intel Xeon).", "r²SCAN single point, 9 runs: from 8 s (5 atoms, 72 k-points, spin-polarised) to 67 s (5 atoms, 648 k-points, spin-polarised) on 4 vCPUs, summing to 4.8 min.", "r²SCAN single point, 5 runs (spin-polarised): from 10 s (10 atoms, 144 k-points, light settings) to 45 s (20 atoms, 192 k-points, light settings) on 16 vCPUs, summing to 1.8 min.", "r²SCAN relaxation (5 atoms, 288 k-points, spin-polarised, 6 steps): 16 s on 16 vCPUs (AMD EPYC).", "r²SCAN single point with band energies (5 atoms, 768 k-points, bands at 244 k-points, spin-polarised): 12 s on 16 vCPUs (AMD EPYC).", "Together these used 56 vCPU-minutes."]}}